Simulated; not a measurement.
{"material": "amorphous SiO₂/largely crystalline HfO₂ with an oxide layer of 75% V and 25% W", "family": "dipole layers between amorphous silica and largely crystalline hafnia", "design": {"dopant": "W", "codopant": "V", "share": 75}, "added_cations_1e14_per_cm2": {"V": 5.44, "W": 1.81}, "method": "Learned potentials made this structure. NEP89 quenched the two films, and PET-MAD relaxed them, and then, with every mass set to 25 u, melted the middle of the stack at 5000 K, held it at 3200 K for 4.5 ps, cooled it to 1400 K in 9 ps and then to 100 K, and relaxed it. r²SCAN at 500 eV (PAW, Γ point, dipole correction) then relaxed it for up to 12 steps, towards 0.12 eV/Å. Atoms tagged 0 stayed where the potentials put them, and those tagged 2 moved as one body. The undoped stacks' and crystalline oxides' values were calculated beforehand in the DFT code, with the same PAW files. A threshold shift is the vacuum step of a blank, which is the same stack with a layer of HfO₂, less this stack's.", "check_against_measurements": "This method missed its check: for six elements, differences between mean shifts were 0.32 V off, where 0.25 was allowed and predicting no change gives 0.44. That supports a large change's direction, and not its size. The other quantities are unchecked. No measured shift was compared for V. No measured shift was compared for W.", "limits": "There is no silicon channel, gate metal or fixed charge, and the layer was put at the interface by hand. The potentials have no explicit long-range electrostatics. PET-MAD's energies favour large dipoles more than r²SCAN's do, so it probably exaggerates differences between layers. The slab's free faces can set its gap. The melt's height is fixed by an assumed volume for each oxide, which the added thickness mostly repeats.", "note": "This is one small glass. Its step scatters from glass to glass by 0.6 to 1.2 V, depending on the layer, so only the mean of many is a prediction. A state's shares are as the DFT code divides it among the atoms, and another division would give other shares.", "zero_of_the_shifts": "The blank only adds HfO₂ to HfO₂, which should shift nothing, yet its vacuum step lies 0.26 ± 0.05 V from that of the stack with no layer, for an unknown cause. So the zero of these shifts is unsure by about that much, and those from the blank were mostly more negative than the measured ones. This layer's mean shift is negative from the blank and positive from the stack with no layer, so the calculation doesn't show which way it moves a threshold.", "threshold_shift_of_all_cells_V": {"mean": -0.19, "standard_error": 0.072, "cells": 119, "mean_from_the_stack_with_no_layer": 0.081}, "r2SCAN": {"vacuum_step_hafnia_less_silica_eV": -1.153, "slab_gap_eV": 2.195, "highest_filled_state_shares": {"Si": 0.0, "O": 0.95, "Hf": 0.05, "W": 0.0, "V": 0.0}, "lowest_empty_state_shares": {"Si": 0.01, "O": 0.26, "Hf": 0.0, "W": 0.02, "V": 0.71}, "threshold_shift_V": -0.822, "largest_force_left_eV_per_angstrom": 0.095, "dopants": {"V": {"effective_coordination_number": 3.92, "oxygen_bond_angstrom": 1.716, "share_of_its_oxygens_on_Si": 0.48, "share_of_its_oxygens_on_Hf": 0.17}, "W": {"effective_coordination_number": 4.88, "oxygen_bond_angstrom": 1.861, "share_of_its_oxygens_on_Si": 0.0, "share_of_its_oxygens_on_Hf": 0.73}}, "Si_O_Si_bridges": 41, "oxygens_on_one_Si": 14, "O_O_bonds": 0}, "structure_from_the_learned_potentials": {"cell_angstrom": [10.5, 10.5, 30.0], "elements": "Si Si O O O Si O Si Si O O Si O O Si O O O O O O Si O O Si Si Si Si O O O Si O O O O Si O Si O O O O O Si O O O Si O O Si O Si O O Si O O O Si O Si O O O O O Si O Si O O O O Hf O Hf O Hf O O Hf O Hf Hf O O Hf O O O Hf O Hf O Hf O O O Hf O Hf O Hf Hf O Hf O O O O O O O O O O O O Hf O O O O Hf Hf O O Hf O O O Hf Hf Hf O Hf O O Hf O O O O O O O O O W O O O O V O O O O O O V O V O V O W V O O V", "tags": "01101100010001111011011010111101100111011111110010010011101000001100010021211111222212222112121221111122111221211121212122121212122221222111221111111111111111111111111111111", "positions_angstrom": [[5.265, 9.789, 6.16], [7.598, 5.731, 9.22], [1.564, 5.643, 12.584], [4.364, 3.748, 6.564], [8.612, 5.003, 10.299], [4.377, 4.124, 11.544], [2.082, 4.79, 7.215], [4.171, 7.804, 8.173], [0.012, 1.104, 6.886], [7.382, 9.188, 15.317], [4.382, 6.175, 7.892], [0.307, 8.926, 5.895], [2.952, 1.602, 7.369], [9.597, 5.382, 13.733], [9.498, 8.778, 11.223], [2.429, 10.343, 14.547], [3.248, 3.034, 11.13], [5.263, 8.869, 7.537], [7.994, 2.612, 9.459], [9.644, 10.403, 11.266], [6.665, 4.502, 8.685], [4.129, 7.238, 11.171], [1.756, 2.919, 9.078], [0.81, 10.486, 5.998], [10.276, 1.313, 11.777], [8.231, 9.89, 6.132], [1.484, 7.262, 12.654], [6.929, 7.248, 11.74], [10.274, 3.041, 15.531], [10.035, 2.668, 10.894], [0.596, 0.721, 8.385], [3.813, 0.654, 14.122], [4.173, 5.623, 10.911], [3.448, 6.298, 5.524], [4.139, 8.991, 5.234], [7.811, 5.752, 15.691], [2.843, 1.492, 11.395], [2.835, 0.723, 17.09], [2.056, 1.378, 8.703], [2.847, 7.789, 11.976], [9.412, 8.282, 9.691], [1.355, 1.108, 11.882], [6.843, 6.791, 10.176], [3.853, 0.929, 12.537], [9.314, 3.627, 9.799], [4.132, 4.351, 13.146], [1.498, 8.148, 5.104], [10.365, 4.466, 8.691], [7.8, 10.206, 16.571], [6.758, 9.815, 5.473], [2.825, 8.132, 7.314], [6.413, 3.126, 9.455], [8.307, 6.558, 7.984], [2.994, 7.885, 5.707], [4.078, 8.005, 9.746], [2.897, 0.735, 9.929], [3.528, 2.199, 16.7], [8.932, 0.849, 6.523], [0.226, 8.002, 11.948], [9.318, 9.075, 5.206], [3.603, 5.219, 6.784], [0.397, 2.699, 6.776], [4.455, 2.186, 7.171], [5.073, 0.924, 6.334], [5.779, 3.466, 10.938], [5.424, 7.757, 12.017], [5.297, 2.321, 8.57], [10.45, 8.149, 7.313], [1.056, 3.74, 7.885], [5.75, 7.302, 15.406], [9.045, 8.014, 8.143], [8.076, 9.159, 7.565], [2.085, 5.67, 24.836], [7.267, 4.105, 19.48], [9.081, 5.67, 24.833], [9.236, 8.69, 19.381], [7.862, 1.655, 18.9], [2.047, 8.564, 19.718], [3.663, 2.084, 19.308], [7.323, 0.544, 20.757], [9.074, 2.861, 24.892], [2.08, 0.42, 24.842], [0.332, 1.712, 24.47], [0.336, 0.458, 22.887], [0.311, 0.782, 20.838], [9.087, 9.549, 23.373], [9.086, 0.421, 24.844], [0.331, 3.184, 23.084], [3.833, 6.96, 24.469], [8.977, 1.85, 21.068], [9.627, 1.532, 13.275], [5.582, 8.11, 24.896], [7.362, 5.778, 20.722], [5.578, 0.419, 24.829], [3.866, 5.952, 20.766], [7.341, 0.453, 22.886], [2.084, 4.297, 23.365], [7.819, 6.636, 18.439], [0.976, 4.919, 18.884], [7.264, 9.413, 19.563], [5.326, 3.301, 19.106], [9.163, 9.811, 21.193], [9.078, 4.295, 23.367], [7.319, 5.706, 22.886], [0.362, 5.97, 20.622], [3.833, 0.749, 20.799], [9.391, 3.788, 17.871], [5.576, 4.3, 23.369], [2.085, 2.862, 24.893], [2.027, 7.091, 21.122], [2.083, 8.112, 24.895], [3.791, 4.581, 19.318], [2.088, 9.824, 21.294], [3.69, 7.384, 19.289], [7.337, 8.43, 23.084], [0.233, 2.369, 19.432], [5.578, 5.668, 24.847], [0.391, 7.454, 19.189], [3.821, 0.451, 22.881], [0.424, 9.956, 19.335], [5.584, 9.541, 23.365], [5.575, 2.86, 24.893], [2.046, 4.575, 21.232], [3.834, 8.426, 23.076], [2.067, 4.888, 15.334], [3.828, 1.71, 24.462], [2.105, 3.3, 19.623], [3.83, 3.174, 23.068], [5.54, 4.625, 21.246], [7.332, 6.959, 24.471], [0.336, 8.43, 23.074], [0.337, 5.707, 22.882], [7.325, 3.18, 23.074], [0.704, 4.432, 16.894], [0.336, 6.964, 24.464], [2.084, 9.548, 23.367], [3.837, 5.703, 22.885], [5.349, 8.667, 19.464], [5.485, 9.855, 21.264], [5.784, 7.058, 20.629], [7.328, 1.714, 24.465], [9.088, 8.11, 24.896], [3.72, 9.879, 19.319], [3.739, 8.805, 16.401], [6.224, 10.383, 16.993], [8.832, 9.457, 17.522], [8.428, 1.062, 15.855], [5.002, 10.096, 14.493], [5.729, 5.13, 17.568], [8.985, 7.029, 20.781], [6.698, 6.44, 17.024], [2.051, 1.84, 21.121], [0.05, 6.262, 16.443], [1.005, 8.989, 16.657], [4.965, 2.63, 17.258], [5.688, 9.01, 15.743], [9.242, 4.46, 20.933], [8.091, 8.35, 11.932], [7.854, 3.385, 14.253], [5.862, 8.043, 17.584], [1.636, 3.107, 13.468], [5.733, 1.809, 20.552], [0.334, 7.698, 15.539], [7.158, 5.993, 12.786], [8.074, 5.169, 14.033], [1.529, 7.597, 14.257], [2.458, 9.805, 16.2], [2.301, 3.158, 17.288], [8.885, 3.042, 19.433], [9.072, 2.233, 14.755], [9.519, 8.149, 14.806], [3.769, 1.986, 15.071], [2.376, 4.481, 13.706]]}, "structure_after_r2SCAN": {"cell_angstrom": [10.5, 10.5, 30.0], "elements": "Si Si O O O Si O Si Si O O Si O O Si O O O O O O Si O O Si Si Si Si O O O Si O O O O Si O Si O O O O O Si O O O Si O O Si O Si O O Si O O O Si O Si O O O O O Si O Si O O O O Hf O Hf O Hf O O Hf O Hf Hf O O Hf O O O Hf O Hf O Hf O O O Hf O Hf O Hf Hf O Hf O O O O O O O O O O O O Hf O O O O Hf Hf O O Hf O O O Hf Hf Hf O Hf O O Hf O O O O O O O O O W O O O O V O O O O O O V O V O V O W V O O V", "tags": "01101100010001111011011010111101100111011111110010010011101000001100010021211111222212222112121221111122111221211121212122121212122221222111221111111111111111111111111111111", "positions_angstrom": [[5.265, 9.789, 6.16], [7.585, 5.743, 9.213], [1.542, 5.717, 12.552], [4.364, 3.748, 6.564], [8.603, 5.027, 10.291], [4.37, 4.187, 11.524], [2.082, 4.79, 7.215], [4.171, 7.804, 8.173], [0.012, 1.104, 6.886], [7.381, 9.36, 15.24], [4.382, 6.175, 7.892], [0.307, 8.926, 5.895], [2.952, 1.602, 7.369], [9.577, 5.556, 13.653], [9.487, 8.829, 11.202], [2.414, 10.505, 14.496], [3.218, 3.129, 11.089], [5.263, 8.869, 7.537], [7.988, 2.625, 9.47], [9.64, 10.451, 11.232], [6.665, 4.502, 8.685], [4.115, 7.304, 11.161], [1.748, 2.915, 9.075], [0.81, 10.486, 5.998], [10.278, 1.352, 11.753], [8.231, 9.89, 6.132], [1.47, 7.333, 12.636], [6.905, 7.32, 11.688], [10.254, 3.189, 15.435], [10.029, 2.712, 10.892], [0.596, 0.721, 8.385], [3.805, 0.811, 14.083], [4.184, 5.692, 10.902], [3.448, 6.298, 5.524], [4.139, 8.991, 5.234], [7.768, 5.86, 15.59], [2.839, 1.581, 11.36], [2.84, 0.864, 17.018], [2.056, 1.378, 8.703], [2.831, 7.856, 11.955], [9.42, 8.295, 9.683], [1.359, 1.168, 11.845], [6.826, 6.829, 10.136], [3.867, 1.066, 12.5], [9.304, 3.652, 9.79], [4.123, 4.416, 13.12], [1.498, 8.148, 5.104], [10.365, 4.466, 8.691], [7.778, 10.366, 16.502], [6.758, 9.815, 5.473], [2.825, 8.132, 7.314], [6.405, 3.132, 9.458], [8.307, 6.558, 7.984], [2.994, 7.885, 5.707], [4.058, 8.048, 9.73], [2.922, 0.775, 9.926], [3.512, 2.352, 16.645], [8.932, 0.849, 6.523], [0.211, 8.073, 11.946], [9.318, 9.075, 5.206], [3.603, 5.219, 6.784], [0.397, 2.699, 6.776], [4.455, 2.186, 7.171], [5.073, 0.924, 6.334], [5.761, 3.502, 10.93], [5.412, 7.85, 11.978], [5.297, 2.321, 8.57], [10.45, 8.149, 7.313], [1.056, 3.74, 7.885], [5.76, 7.462, 15.294], [9.045, 8.014, 8.143], [8.076, 9.159, 7.565], [2.032, 5.79, 24.739], [7.238, 4.24, 19.39], [9.028, 5.79, 24.736], [9.188, 8.809, 19.286], [7.809, 1.774, 18.798], [1.993, 8.684, 19.615], [3.629, 2.226, 19.239], [7.271, 0.66, 20.665], [9.021, 2.98, 24.795], [2.027, 0.539, 24.745], [0.279, 1.831, 24.373], [0.283, 0.578, 22.789], [0.259, 0.901, 20.741], [9.034, 9.669, 23.276], [9.033, 0.541, 24.747], [0.278, 3.304, 22.987], [3.78, 7.08, 24.371], [8.916, 1.979, 20.97], [9.64, 1.561, 13.256], [5.529, 8.23, 24.798], [7.321, 5.901, 20.647], [5.525, 0.539, 24.732], [3.814, 6.083, 20.666], [7.288, 0.572, 22.789], [2.031, 4.417, 23.268], [7.835, 6.808, 18.309], [0.918, 5.039, 18.805], [7.217, 9.528, 19.47], [5.283, 3.454, 19.073], [9.11, 9.936, 21.094], [9.025, 4.415, 23.269], [7.266, 5.826, 22.789], [0.31, 6.095, 20.539], [3.778, 0.865, 20.703], [9.339, 3.894, 17.769], [5.523, 4.42, 23.272], [2.032, 2.982, 24.796], [1.982, 7.215, 21.016], [2.03, 8.232, 24.797], [3.729, 4.72, 19.224], [2.038, 9.944, 21.192], [3.646, 7.512, 19.194], [7.284, 8.55, 22.986], [0.18, 2.481, 19.338], [5.525, 5.788, 24.75], [0.336, 7.572, 19.106], [3.768, 0.57, 22.784], [0.373, 10.081, 19.242], [5.531, 9.661, 23.268], [5.522, 2.98, 24.796], [1.995, 4.699, 21.145], [3.781, 8.546, 22.978], [2.039, 5.006, 15.276], [3.775, 1.83, 24.365], [2.054, 3.421, 19.547], [3.777, 3.294, 22.97], [5.482, 4.733, 21.132], [7.279, 7.079, 24.373], [0.283, 8.55, 22.976], [0.284, 5.827, 22.784], [7.272, 3.3, 22.977], [0.664, 4.558, 16.832], [0.283, 7.084, 24.367], [2.031, 9.668, 23.27], [3.784, 5.823, 22.787], [5.3, 8.794, 19.367], [5.429, 9.966, 21.158], [5.749, 7.168, 20.508], [7.275, 1.833, 24.367], [9.035, 8.23, 24.799], [3.672, 10.007, 19.211], [3.735, 8.955, 16.297], [6.198, 10.513, 16.926], [8.816, 9.609, 17.435], [8.388, 1.243, 15.823], [4.995, 10.253, 14.429], [5.694, 5.309, 17.511], [8.928, 7.146, 20.697], [6.684, 6.588, 16.935], [1.996, 1.958, 21.03], [-0.007, 6.376, 16.376], [1.019, 9.09, 16.632], [4.941, 2.802, 17.207], [5.677, 9.159, 15.668], [9.201, 4.577, 20.842], [8.07, 8.411, 11.892], [7.868, 3.485, 14.108], [5.826, 8.173, 17.479], [1.618, 3.183, 13.434], [5.687, 1.927, 20.485], [0.326, 7.818, 15.501], [7.112, 6.051, 12.713], [8.062, 5.276, 13.954], [1.535, 7.688, 14.235], [2.44, 9.945, 16.141], [2.259, 3.279, 17.22], [8.837, 3.156, 19.336], [9.061, 2.35, 14.68], [9.527, 8.294, 14.757], [3.766, 2.146, 15.017], [2.361, 4.559, 13.669]]}, "run_times": ["melt and quench of 2 cells with the learned potential PET-MAD, 64 runs (173 atoms): 3,516 to 6,441 s each on 4 vCPUs (AMD EPYC).", "r²SCAN relaxation, 128 runs (173 atoms): 107 to 1,546 s each on 16 vCPUs (AMD EPYC, Intel Xeon).", "HSE06 single point, 4 runs (173 atoms): 647 to 3,188 s each on 16 vCPUs (AMD EPYC, Intel Xeon)."]}